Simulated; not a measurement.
{"formula": "Cu4O(AsO4)2", "space_group": "P-1", "property": "magnetic ground state among collinear orders", "method": {"name": "r²SCAN", "program": "dft", "known_error": "On insulators without a U in our tests, it told rightly whether a magnet has a net moment or is an antiferromagnet in 124 of 135, missed measured ordered moments by 0.4 μB on average, and gave an order to 9 of 22 that really have none. Its competing phases and elements may have used one too. Put on one zero, their energies agreed within 0.13 meV per atom in nine of ten, but about one magnetic run in fifty ended in another state."}, "notes": ["The moments are spins alone, and a site's is that within a sphere whose radius is about 0.4 of its atom's shortest bond.", "A label such as Cu1 counts that element's sites, in the structure's order."], "caution": "Some of these results are doubtful; see the notes after them.", "structure": {"cell": {"a": 6.386, "b": 7.708, "c": 8.275, "alpha": 99.44, "beta": 112.18, "gamma": 97.86}, "sites": [["Cu", "2i", 0.0946, 0.3534, 0.2328], ["Cu", "2i", 0.1441, 0.8795, 0.5856], ["Cu", "2i", 0.3468, 0.8323, 0.0516], ["Cu", "2i", 0.3797, 0.614, 0.7565], ["As", "2i", 0.1307, 0.2354, 0.8506], ["As", "2i", 0.4993, 0.7109, 0.4144], ["O", "2i", 0.0057, 0.9282, 0.345], ["O", "2i", 0.0332, 0.7671, 0.0287], ["O", "2i", 0.1689, 0.4419, 0.8133], ["O", "2i", 0.1971, 0.7803, 0.792], ["O", "2i", 0.2286, 0.3072, 0.4696], ["O", "2i", 0.3422, 0.7217, 0.5401], ["O", "2i", 0.3753, 0.1816, 0.9874], ["O", "2i", 0.3764, 0.5089, 0.2523], ["O", "2i", 0.5014, 0.1196, 0.6903]], "relaxed_in": "r²SCAN", "starting_structure": "a measured one from the Crystallography Open Database"}, "values": {"magnetic_order": "antiferromagnetic", "kind_of_order_is_decided_in_this_method": true, "net_moment_μB_per_formula_unit": 0.0, "site_moments_μB": {"Cu1": [0.66, -0.66], "Cu2": [0.66, -0.66], "Cu3": [0.66, -0.66], "Cu4": [0.66, -0.66], "O2": [0.07, -0.07], "O3": [0.04, -0.04], "O4": [0.23, -0.23], "O5": [0.06, -0.06], "O7": [0.06, -0.06], "O9": [0.05, -0.05]}, "list_of_orders": [{"order": "spins opposed in all of the Cu1–Cu3 pairs at 2.91 Å, all of the Cu2–Cu4 pairs at 2.92 Å, none of the Cu2–Cu2 pairs at 2.92 Å, none of the Cu1–Cu4 pairs at 3.29 Å, none of the Cu3–Cu3 pairs at 3.33 Å, all of the Cu2–Cu3 pairs at 3.59 Å and all at 3.62 Å", "energy_meV_per_magnetic_atom": -17.7}, {"order": "spins opposed in all of the Cu1–Cu3 pairs at 2.91 Å, all of the Cu2–Cu4 pairs at 2.92 Å, all of the Cu2–Cu2 pairs at 2.92 Å, none of the Cu1–Cu4 pairs at 3.29 Å, all of the Cu3–Cu3 pairs at 3.33 Å, none of the Cu2–Cu3 pairs at 3.59 Å and all at 3.62 Å", "energy_meV_per_magnetic_atom": -16.8}, {"order": "the ground state's order (spins opposed in none of the Cu1–Cu3 pairs at 2.91 Å, all of the Cu2–Cu4 pairs at 2.92 Å, all of the Cu2–Cu2 pairs at 2.92 Å, all of the Cu1–Cu4 pairs at 3.29 Å, all of the Cu3–Cu3 pairs at 3.33 Å, none of the Cu2–Cu3 pairs at 3.59 Å and all at 3.62 Å)", "energy_meV_per_magnetic_atom": -16.6}, {"order": "parallel spins", "energy_meV_per_magnetic_atom": 0}]}, "ground_state": {"method": "r²SCAN", "program": "dft", "energy_above_hull_meV_per_atom": 14}, "notes_on_the_results": {"notes": ["By their coarse meshes of k-points, the list's energies can be several meV off.", "Spins are parallel out to 2.88 Å, and opposed in all of the Cu2–Cu4 pairs at 2.94 Å and in all of the Cu2–Cu2 pairs at 2.94 Å. The pairs that O bridges at over 140° are Cu–O–Cu at 3.67 Å (145°), all opposed.", "This is the lowest state found from 52 collinear starts. The list's distances and energies, per Cu, are from rougher runs with fewer k-points, on the structure relaxed from parallel spins. With the two compared states relaxed and with the full k-points, this state lies 19.7 meV per Cu below parallel spins. The order that is lowest in the list has no final run to set against this one, so the pattern of the opposed spins is in doubt. The list leaves out further states, from −16.3 up.", "Without a U, the gap in r²SCAN of a compound with moments on an open d shell can be several times too narrow."]}}